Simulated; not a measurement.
{"material": "amorphous Ge₂₉Sb₁₉Si₁₃Se₃₉", "family": "selector and phase-change alloys", "design": {"base": "Se", "second": "Si", "second_percent": 13, "third": "Ge", "third_percent": 29, "fourth": "Sb", "fourth_percent": 19}, "nominal_atomic_percent": {"Ge": 29.0, "Sb": 19.0, "Se": 39.0, "Si": 13.0}, "method": "One cell of this glass, which learned potentials quenched from the melt and DFT then relaxed. One cell's values scatter about the glass's. The melts were cooled under a load, which was chosen to bring six trial glasses near their measured densities. So fast a quench leaves more disorder than a real glass has, and the composition may really crystallise or unmix. The cells were relaxed in r²SCAN+rVV10 at one k-point, without spin, first by VASP and then more tightly by our DFT code, which moved this cell's atoms by up to 0.07 Å. The density, the neighbours, the spectrum and HSE06's levels are our DFT code's, of the cells as it left them. The moduli, the formation energy and any dielectric constant are VASP's, of the cells as VASP had left them. A cell counts as relaxed if no force is over 0.15 eV/Å. A learned potential proposes how the ions follow a strain or a field, and directions in which it slides are pinned. That can leave one cell's modulus a fifth too high. The moduli are Voigt's averages, an upper bound. Neighbours are counted within 0.4 Å of the sum of their covalent radii but not across four-membered rings, and their means are over the atoms. The mean bond length averages each kind of bond's median. The formation energy is from the elements' crystals and molecules, whose runs had their own cutoff and k-meshes, with no correction. The electrons' responses are plain r²SCAN's. The spectrum is our DFT code's, of independent electrons on a 2×2×2 mesh, with the empty bands raised by HSE06's shift. Tauc's line is fitted where α is 100,000 to 400,000 per cm. The index is at 1550 nm, from that spectrum alone. The index leaves out the defects' absorption, below the Tauc gap or under 0.25 eV in r²SCAN. From that cut up to the foot of the range of Tauc's fit, or to 0.2 eV above the cut if that is higher, ε₂ is capped by a curve of Tauc's form, (1 − cut/E)², which is scaled to meet the spectrum there, so that ε₂ falls to zero with no step. That shape is a choice. The cut, and the share of ε₂ that the cap keeps, are the whole glass's. A nearly gapless cell's index can be a fifth from the others'. In plain r²SCAN this cell's gap is 0.34 eV at Γ, but 0.02 eV on the spectrum's mesh, so a gap at Γ overstates its band gap.", "check_against_measurements": {"summary": "Against measurements on chalcogenide films and glasses, this method's mean error, and its root-mean-square error in a change, were: density 3% low and 4% (32 cases, and 1 with no value); Young's modulus 14% low and 20% (32 cases); index 7% high and 11% (18 cases); dielectric constant κ 4% high and 24% (8 cases, and 2 with no value); Tauc gap 22% low and 29% (27 cases). Over amorphous materials of all sorts, they were 1% high and 2% for 50 bond lengths, and 1% high and 13% for 53 coordination numbers. Between like materials the Tauc gap did no better than predicting no change. There were too few cases to judge dielectric constant κ. No formation energy or thermal conductivity was compared. The check didn't have the cap on the spectrum, or our DFT code's relaxation, spectra and levels, so the errors with those are untested.", "properties": {"density": {"bar": "met", "least_change_taken_as_resolved": "10%"}, "Young's modulus": {"bar": "missed, with an error in a change of 20%, against a bar of 13% and 44% for predicting no change", "least_change_taken_as_resolved": "22%"}, "refractive index": {"bar": "missed, with an error in a change of 11%, against a bar of 3.5% and 22% for predicting no change", "least_change_taken_as_resolved": "13%"}, "mean bond length": {"bar": "missed, with an error in a change of 2.7% among films, against a bar of 2% and 22% for predicting no change", "least_change_taken_as_resolved": "4%"}, "mean coordination number": {"bar": "missed, with an error in a change of 13% (15% among films), against a bar of 10% and 69% for predicting no change", "least_change_taken_as_resolved": "17%"}}, "failed": {"Tauc gap, between like materials": "an error in a change of 29%, against a bar of 9% and 24% for predicting no change"}}, "atoms_in_the_cell": {"Ge": 30, "Sb": 20, "Se": 40, "Si": 13}, "density_g_per_cm3": 4.782, "youngs_modulus_gpa": null, "mean_coordination": 3.068, "mean_bond_length_angstrom": 2.514, "formation_energy_ev_per_atom": -0.087, "refractive_index": 3.802, "tauc_gap_ev": 0.636, "bulk_modulus_gpa": null, "shear_modulus_gpa": null, "hse06_gap_between_levels_at_gamma_ev": 0.469, "failures": ["It gave no response to a field. As VASP had left it, its gap in r²SCAN is under 0.25 eV, which is too narrow for a finite field."], "structure_from_the_learned_potential": {"cubic_cell_side_angstrom": 14.199, "positions_angstrom": {"Ge": [[3.816, 8.116, 6.647], [2.468, 13.999, 7.667], [14.135, 13.933, 7.235], [10.629, 3.276, 13.1], [9.14, 5.701, 1.718], [0.024, 5.592, 2.513], [6.409, 3.154, 4.865], [6.819, 5.173, 12.518], [2.107, 11.481, 14.061], [8.644, 4.462, 13.908], [11.041, 3.321, 10.721], [3.048, 0.415, 1.341], [12.662, 2.001, 9.494], [7.712, 8.816, 1.978], [11.641, 5.602, 10.033], [5.876, 3.093, 11.536], [4.168, 9.17, 9.796], [1.915, 11.112, 3.532], [11.053, 7.324, 1.696], [4.307, 4.349, 1.651], [7.618, 2.495, 0.736], [7.009, 6.502, 2.857], [4.862, 5.788, 13.858], [12.112, 6.18, 3.653], [1.159, 13.323, 2.527], [12.039, 11.439, 5.242], [3.253, 5.708, 11.947], [9.663, 1.462, 1.751], [12.594, 1.236, 5.866], [1.575, 7.563, 1.91]], "Sb": [[3.141, 4.032, 7.745], [13.614, 1.521, 0.127], [12.686, 4.194, 0.426], [9.43, 13.615, 3.455], [9.105, 3.196, 5.274], [3.221, 6.491, 9.369], [10.828, 3.808, 2.712], [12.072, 7.531, 5.975], [5.794, 1.012, 6.328], [1.216, 3.435, 3.553], [13.414, 0.957, 3.201], [5.543, 2.797, 8.782], [9.946, 0.516, 6.067], [0.079, 5.914, 9.449], [10.918, 0.712, 13.751], [9.44, 8.687, 5.425], [3.195, 5.57, 3.692], [5.193, 5.299, 6.103], [1.581, 0.887, 11.547], [2.205, 2.935, 0.859]], "Se": [[6.889, 12.827, 9.147], [13.589, 8.516, 9.255], [5.102, 8.116, 0.164], [13.833, 4.81, 7.014], [0.656, 2.753, 9.936], [7.234, 11.604, 5.725], [11.149, 7.062, 11.833], [11.23, 12.427, 8.853], [1.411, 7.561, 5.847], [3.225, 10.421, 1.636], [12.957, 9.338, 4.053], [0.045, 12.399, 0.595], [9.139, 9.782, 9.877], [3.867, 12.163, 4.737], [3.509, 0.199, 9.779], [9.047, 12.612, 11.977], [5.101, 0.544, 2.597], [4.821, 8.672, 4.379], [0.058, 11.849, 6.115], [9.955, 9.281, 2.901], [8.225, 6.449, 5.004], [11.91, 12.853, 3.024], [6.668, 1.328, 12.978], [3.504, 3.278, 12.041], [3.24, 1.395, 6.022], [9.187, 2.67, 9.352], [10.195, 6.125, 8.126], [5.909, 10.58, 11.923], [6.962, 7.099, 11.118], [0.0, 13.042, 11.064], [8.661, 8.988, 13.949], [13.843, 8.748, 0.74], [3.535, 13.344, 13.496], [12.107, 10.618, 12.2], [6.904, 4.879, 8.156], [2.568, 10.142, 7.895], [0.973, 6.071, 12.73], [6.125, 9.195, 8.204], [6.673, 11.027, 2.246], [1.996, 9.923, 12.217]], "Si": [[12.985, 13.818, 9.341], [5.906, 2.711, 2.441], [0.424, 8.336, 12.887], [12.821, 8.578, 11.399], [7.68, 11.336, 10.684], [10.534, 11.367, 10.763], [5.976, 11.385, 7.622], [12.326, 3.112, 7.375], [3.72, 11.942, 7.106], [6.726, 8.603, 12.836], [1.044, 8.799, 4.0], [10.073, 3.873, 7.588], [5.707, 10.725, 4.271]]}}, "structure_relaxed_by_dft": {"cubic_cell_side_angstrom": 14.137, "positions_angstrom": {"Ge": [[3.782, 8.098, 6.67], [2.418, 13.914, 7.532], [14.057, 13.8, 7.205], [10.624, 3.308, 13.028], [9.165, 5.777, 1.672], [0.186, 5.579, 2.638], [6.379, 3.124, 4.822], [6.726, 5.149, 12.538], [2.028, 11.468, 14.007], [8.629, 4.479, 13.861], [11.042, 3.354, 10.668], [3.024, 0.36, 1.351], [12.598, 1.982, 9.401], [7.61, 8.792, 1.986], [11.601, 5.615, 9.913], [5.886, 3.02, 11.538], [4.283, 9.028, 9.823], [1.805, 11.101, 3.593], [11.112, 7.388, 1.768], [4.116, 4.44, 1.738], [7.601, 2.529, 0.807], [6.981, 6.423, 2.788], [4.807, 5.866, 13.879], [12.137, 6.113, 3.728], [1.079, 13.317, 2.559], [11.916, 11.272, 5.264], [3.282, 5.704, 11.887], [9.706, 1.513, 1.782], [12.562, 1.144, 5.807], [1.729, 7.568, 1.946]], "Sb": [[3.244, 4.033, 7.629], [13.633, 2.158, 13.705], [12.527, 4.618, 0.38], [9.341, 13.544, 3.387], [9.059, 3.035, 5.2], [3.322, 6.433, 9.286], [10.789, 3.938, 2.7], [11.992, 7.449, 6.043], [5.657, 0.957, 6.14], [1.049, 3.174, 3.51], [13.086, 0.835, 3.151], [5.509, 2.534, 8.687], [9.926, 0.37, 6.047], [0.115, 5.849, 9.426], [11.067, 0.781, 13.785], [9.347, 8.597, 5.472], [2.884, 5.302, 3.981], [5.399, 5.306, 6.171], [1.622, 0.925, 11.365], [2.116, 2.808, 0.851]], "Se": [[6.97, 12.843, 9.044], [13.605, 8.467, 9.274], [5.034, 8.227, 0.132], [13.734, 4.781, 6.901], [0.779, 2.555, 9.508], [7.208, 11.53, 5.611], [11.039, 7.057, 11.735], [11.269, 12.245, 8.808], [1.34, 7.648, 5.975], [3.121, 10.427, 1.669], [12.873, 9.252, 4.029], [0.008, 12.521, 0.55], [9.097, 9.739, 9.962], [3.828, 12.121, 4.699], [3.481, 0.032, 9.661], [9.103, 12.701, 11.912], [5.064, 0.58, 2.598], [4.776, 8.594, 4.344], [0.013, 11.68, 6.127], [9.819, 9.285, 2.987], [8.25, 6.324, 4.918], [11.727, 12.583, 2.98], [6.694, 1.3, 13.07], [3.465, 3.279, 12.037], [3.097, 1.348, 5.844], [9.182, 2.597, 9.338], [10.087, 6.046, 8.002], [5.919, 10.644, 11.878], [6.931, 7.074, 11.1], [14.1, 13.03, 11.087], [8.638, 8.964, 13.929], [13.903, 8.668, 0.795], [3.54, 13.258, 13.454], [12.057, 10.548, 12.25], [6.952, 4.637, 8.157], [2.644, 10.107, 7.979], [0.955, 6.062, 12.55], [6.164, 9.178, 8.155], [6.543, 10.983, 2.169], [1.987, 9.945, 12.139]], "Si": [[12.929, 13.739, 9.316], [5.801, 2.789, 2.432], [0.463, 8.327, 12.832], [12.765, 8.53, 11.39], [7.701, 11.398, 10.662], [10.538, 11.324, 10.773], [6.014, 11.373, 7.57], [12.244, 3.071, 7.263], [3.735, 11.897, 7.081], [6.715, 8.631, 12.776], [1.032, 8.769, 4.052], [9.972, 3.771, 7.5], [5.623, 10.65, 4.212]]}}, "structure_as_vasp_had_left_it": {"cubic_cell_side_angstrom": 14.148, "positions_angstrom": {"Ge": [[3.775, 8.114, 6.682], [2.434, 13.935, 7.537], [14.08, 13.815, 7.205], [10.62, 3.298, 13.034], [9.181, 5.777, 1.676], [0.188, 5.58, 2.64], [6.391, 3.131, 4.844], [6.722, 5.174, 12.568], [2.033, 11.461, 14.018], [8.635, 4.485, 13.868], [11.048, 3.346, 10.674], [3.03, 0.354, 1.358], [12.619, 1.976, 9.416], [7.6, 8.793, 1.985], [11.614, 5.613, 9.928], [5.876, 3.051, 11.567], [4.29, 9.051, 9.832], [1.793, 11.107, 3.601], [11.118, 7.409, 1.758], [4.099, 4.434, 1.75], [7.592, 2.54, 0.809], [6.991, 6.412, 2.802], [4.798, 5.889, 13.913], [12.139, 6.122, 3.716], [1.074, 13.317, 2.553], [11.922, 11.293, 5.264], [3.282, 5.735, 11.904], [9.693, 1.506, 1.779], [12.573, 1.143, 5.812], [1.729, 7.578, 1.948]], "Sb": [[3.242, 4.048, 7.647], [13.631, 2.095, 13.719], [12.544, 4.586, 0.362], [9.332, 13.545, 3.389], [9.08, 3.046, 5.197], [3.314, 6.459, 9.297], [10.81, 3.922, 2.69], [12.002, 7.449, 6.046], [5.684, 0.968, 6.188], [1.047, 3.167, 3.507], [13.093, 0.832, 3.152], [5.524, 2.576, 8.73], [9.93, 0.366, 6.053], [0.121, 5.857, 9.429], [11.043, 0.758, 13.784], [9.352, 8.614, 5.483], [2.877, 5.303, 4.002], [5.413, 5.322, 6.199], [1.637, 0.918, 11.385], [2.108, 2.798, 0.836]], "Se": [[6.982, 12.849, 9.034], [13.594, 8.475, 9.275], [5.045, 8.257, 0.139], [13.752, 4.78, 6.902], [0.787, 2.564, 9.537], [7.208, 11.543, 5.599], [11.046, 7.06, 11.749], [11.299, 12.248, 8.806], [1.325, 7.663, 5.986], [3.112, 10.412, 1.678], [12.874, 9.262, 4.029], [0.006, 12.514, 0.541], [9.112, 9.742, 9.945], [3.825, 12.131, 4.7], [3.501, 0.051, 9.668], [9.113, 12.706, 11.897], [5.079, 0.576, 2.598], [4.778, 8.601, 4.348], [0.019, 11.693, 6.119], [9.815, 9.294, 2.991], [8.259, 6.331, 4.938], [11.725, 12.592, 2.968], [6.676, 1.31, 13.075], [3.457, 3.301, 12.043], [3.125, 1.369, 5.862], [9.203, 2.571, 9.324], [10.108, 6.046, 8.009], [5.933, 10.657, 11.872], [6.931, 7.089, 11.111], [0.004, 13.012, 11.073], [8.645, 8.975, 13.94], [13.908, 8.672, 0.789], [3.551, 13.252, 13.475], [12.062, 10.555, 12.251], [6.967, 4.679, 8.196], [2.641, 10.132, 7.988], [0.944, 6.059, 12.553], [6.166, 9.188, 8.147], [6.54, 10.994, 2.165], [2.002, 9.927, 12.151]], "Si": [[12.96, 13.739, 9.321], [5.798, 2.794, 2.449], [0.456, 8.325, 12.837], [12.77, 8.534, 11.396], [7.713, 11.4, 10.645], [10.552, 11.327, 10.764], [6.019, 11.384, 7.56], [12.266, 3.071, 7.271], [3.741, 11.911, 7.08], [6.723, 8.647, 12.785], [1.02, 8.776, 4.06], [9.997, 3.77, 7.505], [5.618, 10.659, 4.205]]}}, "notes_on_the_results": {"why_null": "Values of youngs_modulus_gpa, bulk_modulus_gpa and shear_modulus_gpa that aren't known to be sound are left out."}, "run_times": ["melt and quench on a learned NEP in LAMMPS, and an anneal on PET-MAD-S 1.6, 6 runs (97 to 103 atoms): 2,066 to 2,221 s each on 4 vCPUs (AMD EPYC).", "r²SCAN+rVV10 relaxation in our DFT code, 6 runs (97 to 103 atoms): 60 to 116 s each on 8 vCPUs (AMD EPYC).", "r²SCAN optical spectrum and HSE06 levels in our DFT code, 6 runs (97 to 103 atoms): 91 to 240 s each on 16 vCPUs (AMD EPYC)."]}